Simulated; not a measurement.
{"formula": "Sr2NiSbO6", "space_group": "C2/m", "property": "magnetic ground state among collinear orders", "method": {"name": "r²SCAN+U (U = 2.4 eV on Ni)", "program": "dft", "known_error": "On oxides and halides with a U in our tests, it told rightly whether a magnet has a net moment or is an antiferromagnet in 158 of 184, missed measured ordered moments by 0.3 μB on average, and gave an order to 10 of 11 that really have none. Its competing phases and elements may have used one too. Put on one zero, their energies agreed within 0.13 meV per atom in nine of ten, but about one magnetic run in fifty ended in another state."}, "notes": ["The moments are spins alone, and a site's is that within a sphere whose radius is about 0.4 of its atom's shortest bond.", "A label such as O2 counts that element's sites, in the structure's order.", "The values with spin–orbit coupling rest on a further run, with no atom moved and the spins started along c. All the others leave it out.", "The polarisation is averaged over about 0.1 eV.", "With a U, an order of the d orbitals can distort a crystal far more than it really does."], "caution": "Some of these results are doubtful; see the notes after them.", "structure": {"cell": {"a": 9.695, "b": 5.475, "c": 5.525, "beta": 123.66}, "sites": [["Sr", "4i", 0.2525, 0, 0.7598], ["Ni", "2a", 0, 0, 0], ["Sb", "2d", 0, 0.5, 0.5], ["O", "4i", 0.2602, 0, 0.3102], ["O", "8j", 0.0299, 0.2466, 0.7842]], "relaxed_in": "r²SCAN+U (U = 2.4 eV on Ni)", "starting_structure": "a calculated one from the Open Quantum Materials Database"}, "values": {"magnetic_order": "ferromagnetic", "kind_of_order_is_decided_in_this_method": true, "net_moment_μB_per_formula_unit": 1.0, "magnetisation_T": 0.095, "site_moments_μB": {"Ni": 1.2, "O2": -0.06}, "spin_polarisation_at_fermi_level_percent": 99, "whole_band_gap_of_the_insulating_spin_eV": 1.91, "with_spin_orbit": {"sizes_of_spin_moments_μB": {"Ni": 1.2}, "net_spin_moment_μB_per_formula_unit": 1.0}, "without_it_on_the_same_k_points": {"sizes_of_spin_moments_μB": {"Ni": 1.2}, "net_spin_moment_μB_per_formula_unit": 1.0}, "list_of_orders": [{"order": "parallel spins", "energy_meV_per_magnetic_atom": 0}, {"order": "spins opposed in none of the Ni–Ni pairs at 5.48 Å, none at 5.52 Å and half at 5.57 Å", "energy_meV_per_magnetic_atom": 9.6}, {"order": "spins opposed in none of the Ni–Ni pairs at 5.48 Å, all at 5.52 Å and none at 5.57 Å", "energy_meV_per_magnetic_atom": 12.7}, {"order": "spins opposed in none of the Ni–Ni pairs at 5.48 Å, none at 5.52 Å and all at 5.57 Å", "energy_meV_per_magnetic_atom": 17.2}, {"order": "spins opposed in all of the Ni–Ni pairs at 5.48 Å, none at 5.52 Å and half at 5.57 Å", "energy_meV_per_magnetic_atom": 20}]}, "ground_state": {"method": "r²SCAN+U", "program": "dft", "energy_above_hull_meV_per_atom": 41}, "notes_on_the_results": {"notes": ["By their coarse meshes of k-points, the list's energies can be several meV off.", "The crystal's relaxation began in space group Fm-3m with 10 atoms in the primitive cell, and didn't keep that symmetry.", "This is the lowest state found from eight collinear starts. The list's distances and energies, per Ni, are from rougher runs with fewer k-points, on the structure relaxed from parallel spins. With the two compared states relaxed and with the full k-points, the best other state of short period (spins opposed in none of the pairs at 5.48 Å, all at 5.52 Å and none at 5.57 Å) lies 11.2 meV per Ni higher. An order that turns over less often, as with two layers up and two down, or unevenly, as with one spin in four, lies closer to parallel spins, at +8.5 meV per Ni with the full k-points, but isn't counted as the best other state. The list leaves out further states, from +21 up.", "The electrons with a U may settle in several states, and this is the lowest that a search found in this cell. The orbitals with a U have less symmetry than the starting structure, and the atoms were free to follow.", "It is a half-metal, with its gap in the minority spin.", "The crystal comes out as a metal with its U, which suits insulators: a U favours moments, and an order of charges or orbitals that would open a gap can be missed."]}}